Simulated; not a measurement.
{"formula": "Tl2CdMoF6", "space_group": "Fm-3m", "property": "plasma frequency and Fermi velocity", "method": {"name": "r²SCAN+U (U = 2.7 eV on Mo)", "program": "The DFT code and BoltzTraP2 26.3.1", "known_error": "In our tests on 28 metals, its plasma frequencies missed the measured ones by 13% in the median and were mostly too high, most of all in the magnets Fe and FeSn, at 1.7 and 2.6 times the measured."}, "notes": ["BoltzTraP2 interpolated the bands from 56 irreducible k-points. The sums over the Fermi surface are at 300 K, without spin–orbit coupling. The plasma frequency is Drude's, unscreened. All electrons are taken to have one mean free path λ, which isn't calculated. Correlations that make electrons heavier are left out.", "These figures depend on the U, and this method can leave a real Mott insulator metallic.", "These are the figures of the magnetic order that is given, and can change much with that order.", "The remaining notes are on the crystal's structure and ground state.", "r²SCAN+U can choose the wrong magnetic order, or give one to a crystal that really has none."], "caution": "The crystal's structure or ground state is in some doubt; see the notes after the results.", "structure": {"cell": {"a": 8.849}, "sites": [["Tl", "8c", 0.25, 0.25, 0.25], ["Cd", "4a", 0, 0, 0], ["Mo", "4b", 0.5, 0.5, 0.5], ["F", "24e", 0.2654, 0, 0]], "relaxed_in": "r²SCAN+U (U = 2.7 eV on Mo)", "starting_structure": "a calculated one from the Alexandria database"}, "values": {"plasma_frequency_eV": 2.4, "rms_fermi_velocity_1e5_m_per_s": 5.03, "resistivity_times_mean_free_path_1e-16_ohm_m2": 43.7, "spin_polarisation_of_current_percent": 6}, "ground_state": {"method": "r²SCAN+U", "program": "dft", "energy_above_hull_meV_per_atom": 111, "magnetic_order": "ferromagnetic", "kind_of_order_is_decided_in_this_method": false}, "notes_on_the_results": {"notes": ["The mean plasma frequency is 1.74 eV for the majority spin and 1.65 eV for the minority spin, which add in squares. In these sums the two spins have 0.07 and 0.08 states per eV and atom, with root-mean-square velocities of 5.38 and 4.71 × 10⁵ m/s. With one relaxation time, the current's spin polarisation is 6%, in favour of the majority spin.", "The remaining notes are on the crystal's structure and ground state.", "The magnetic order is undecided, since the lowest states are too close to rank with confidence.", "The crystal comes out as a metal with its U, which suits insulators: a U favours moments, and an order of charges or orbitals that would open a gap can be missed."]}, "run_times": {"this_property": ["r²SCAN+U single point with band energies (10 atoms, 8×8×8 k-mesh, bands at 22 k-points, spin-polarised): 27 s on 4 vCPUs (Intel Xeon).", "r²SCAN+U single point with band energies, 2 runs (10 atoms, 8×8×8 k-mesh, spin-polarised): 16 s (bands at 56 k-points) and 34 s (bands at 320 k-points) on 16 vCPUs (Intel Xeon).", "BoltzTraP2, band interpolation and Boltzmann transport, 2 runs (10 atoms): 3 s (2 bands, 22 irreducible k-points) and 4 s (3 bands, 56 irreducible k-points) on 4 vCPUs (AMD EPYC).", "Together these used 16 vCPU-minutes."]}}